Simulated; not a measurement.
{"formula": "Li2S2O6·2H2O", "space_group": "Pnma", "property": "spin–orbit splittings at the band edges", "method": {"name": "r²SCAN with spin–orbit coupling", "program": "dft", "known_error": "In our tests on 11 semiconductors with no atom heavier than tellurium, r²SCAN's split-off energies were typically 5% under the measured ones (in Carrier and Wei, arXiv:cond-mat/0403409), while its gaps are usually too narrow, and its spin splittings have had only one test against measurement (Sakano et al., arXiv:1205.3005)."}, "notes": ["The bands, and so the gap, were made self-consistent with spin–orbit coupling, with no atom moved.", "The crystal has an inversion, which with time reversal keeps every level twofold, so no band's spins are split.", "Coordinates of k are in the reciprocal axes of the conventional cell.", "The remaining notes are on the crystal's structure and ground state.", "The gap in r²SCAN+rVV10 is typically 20 to 30% too narrow, by our tests."], "structure": {"cell": {"a": 5.933, "b": 10.199, "c": 9.945}, "sites": [["Li", "8d", 0.0609, 0.0673, 0.1564], ["H", "8d", 0.2016, 0.1071, 0.7579], ["H", "8d", 0.1927, 0.5457, 0.3843], ["S", "4c", 0.2586, 0.25, 0.5389], ["S", "4c", 0.4719, 0.25, 0.096], ["O", "4c", 0.0523, 0.25, 0.2647], ["O", "4c", 0.1421, 0.25, 0.6694], ["O", "8d", 0.117, 0.6296, 0.0139], ["O", "8d", 0.1432, 0.629, 0.559], ["O", "8d", 0.2436, 0.0227, 0.7974]], "relaxed_in": "r²SCAN+rVV10", "starting_structure": "a calculated one from the Materials Project"}, "values": {"r²SCAN_gap_without_the_coupling_eV": 6.32, "r²SCAN_gap_with_the_coupling_eV": 6.32, "valence_top_at": "near k = (0.37, 0.12, 0.29)", "conduction_bottom_at": "near k = (0.48, 0.02, 0.02)", "valence_spin_splitting_meV": 0, "valence_spin_splitting_coefficient_α_eV_Å": 0, "conduction_spin_splitting_meV": 0, "conduction_spin_splitting_coefficient_α_eV_Å": 0}, "ground_state": {"method": "r²SCAN+rVV10", "program": "dft", "energy_above_hull_meV_per_atom": 29, "magnetic_order": "none"}, "notes_on_the_results": {"notes": ["Without the coupling, neither edge is a threefold level that lies clear of the other bands, so no split-off energy is given.", "The remaining notes are on the crystal's structure and ground state.", "The crystal's strongest bonds, judged by their lengths, formed chains before its relaxation, and now form a three-dimensional network."]}, "run_times": {"this_property": ["r²SCAN single point (64 atoms, 16 k-points): 26 s on 4 vCPUs (AMD EPYC).", "r²SCAN single point (64 atoms, 60 k-points): 17 s on 16 vCPUs (AMD EPYC).", "r²SCAN single point with band energies, 3 runs (64 atoms, 16 k-points): from 17 s (bands at 55 k-points) to 21 s (bands at 23 k-points) on 16 vCPUs, summing to 57 s.", "r²SCAN+SOC single point with band energies (64 atoms, 16 k-points, with a search for the band edges over many further k-points): 53 s on 16 vCPUs (AMD EPYC).", "Together these used 36 vCPU-minutes."]}}